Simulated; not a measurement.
{"formula": "NaH2F3", "space_group": "Pnma", "property": "electric field gradients and quadrupole couplings", "method": {"name": "r²SCAN", "program": "dft", "known_error": "In our tests on 74 crystals, 83 quadrupole couplings of various elements lay typically 10% from the measured ones, and within 25% four times in five, though small ones can be far off."}, "notes": ["The gradients are for atoms at rest. Vzz is the tensor's principal value of largest size. A coupling is the size of eQVzz/h, for the isotope's tabulated quadrupole moment Q (Stone, IAEA, INDC(NDS)-0833, 2021). A site's number counts its element's sites in the structure's order.", "Our tests had no ²H.", "The remaining notes are on the crystal's structure and ground state.", "The gap of a halide in r²SCAN is typically 25 to 35% too narrow, by our tests."], "caution": "Some of these results are doubtful; see the notes after them.", "structure": {"cell": {"a": 7.886, "b": 3.429, "c": 9.627}, "sites": [["Na", "4c", 0.1215, 0.25, 0.2287], ["H", "4c", 0.1, 0.25, 0.6137], ["H", "4c", 0.3207, 0.25, 0.4663], ["F", "4c", 0.2718, 0.25, 0.598], ["F", "4c", 0.3584, 0.25, 0.3659], ["F", "4c", 0.4758, 0.25, 0.8661]], "relaxed_in": "r²SCAN", "starting_structure": "a calculated one from the Open Quantum Materials Database"}, "values": {"sites": {"Na": {"Vzz_1e21_V_per_m2": 0.27, "asymmetry": 0.99, "isotope": "23Na", "quadrupole_coupling_size_MHz": 0.67, "highest_NQR_line_MHz": 0.386}, "H1": {"Vzz_1e21_V_per_m2": 2.04, "asymmetry": 0.01, "isotope": "2H", "quadrupole_coupling_size_MHz": 0.141, "highest_NQR_line_MHz": 0.106}, "H2": {"Vzz_1e21_V_per_m2": 1.79, "asymmetry": 0.05, "isotope": "2H", "quadrupole_coupling_size_MHz": 0.124, "highest_NQR_line_MHz": 0.094}, "F1": {"Vzz_1e21_V_per_m2": 5.73, "asymmetry": 0.87}, "F2": {"Vzz_1e21_V_per_m2": 16.4, "asymmetry": 0.15}, "F3": {"Vzz_1e21_V_per_m2": 17.1, "asymmetry": 0.08}}}, "ground_state": {"method": "r²SCAN", "program": "dft", "energy_above_hull_meV_per_atom": 0, "magnetic_order": "none"}, "notes_on_the_results": {"notes": ["Where the asymmetry is near 1, Vzz's sign and axis say little."]}, "run_times": {"this_property": ["r²SCAN single point with electric field gradients (24 atoms, 144 k-points): 29 s on 4 vCPUs (Intel Xeon)."]}}